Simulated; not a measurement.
{"formula": "C2H8Br3CuNO", "space_group": "P-1", "property": "orbital make-up of the electronic states", "method": {"name": "r²SCAN+rVV10, with Löwdin's projections of the states", "program": "our DFT code", "known_error": "In our tests on 61 crystals, our DFT code and VASP agreed within 0.05 eV on a centre and 1 point on a share nine times in ten, but another choice of orbitals often changes a share by 10 to 60% of itself, and typically moves a centre by 0.1 eV, or by 0.3 for an early metal's d and 0.7 for a metal's p."}, "notes": ["Our DFT code projects the states on free atoms' orbitals, made orthogonal by Löwdin's method, and our own script averages over energy, so counts and shares are approximate.", "A shell's centre is the mean energy of the middle 80% of its filled states, over all its element's atoms, and its marks are the means around their 10% and 90% points. Its count includes its share of the bonds, so a formally empty shell has one too.", "Energies are from the valence-band top, and states are counted down to −12 eV. A shell may have gaps between its marks, so its centre is a mean and needn't be a level. Weight in a distant band can pull a mark far out, and the centre too.", "The shares of the highest filled and the lowest empty state are means over any states that are degenerate with them. Those within 0.3 eV can differ, since a flatter band nearby can outweigh that state.", "The rest of the states lies in shells that aren't named, such as most elements' outer s, or in no orbital, as between the atoms. Most metals' empty p shells aren't projected on, so their neighbours' counts and shares take in part of that weight.", "These states are calculated without spin–orbit coupling, which would split Br 4p.", "The remaining notes are on the crystal's structure and ground state.", "r²SCAN binds monovalent Cu in halides too weakly against divalent Cu and the metal, by 0.3 to 0.5 eV for each Cu atom in our tests against measurement. So it makes the real CuCl, CuBr and CuI unstable, and halides with less Cu too stable.", "Without a U, the gap in r²SCAN+rVV10 of a compound with moments on an open d shell can be several times too narrow.", "r²SCAN+rVV10 can choose the wrong magnetic order, or give one to a crystal that really has none."], "caution": "Some of these results are doubtful; see the notes after them.", "structure": {"cell": {"a": 6.387, "b": 8.044, "c": 8.728, "alpha": 67.7, "beta": 79.31, "gamma": 78.27}, "sites": [["N", "2i", 0.2257, 0.2517, 0.4934], ["H", "2i", 0.0557, 0.3572, 0.2072], ["H", "2i", 0.1072, 0.3211, 0.5538], ["H", "2i", 0.1337, 0.3703, 0.7833], ["H", "2i", 0.1648, 0.1483, 0.4828], ["H", "2i", 0.2086, 0.5367, 0.0912], ["H", "2i", 0.3487, 0.1929, 0.5674], ["H", "2i", 0.3808, 0.4761, 0.3472], ["H", "2i", 0.4383, 0.2926, 0.2724], ["Cu", "2i", 0.239, 0.9283, 0.1096], ["C", "2i", 0.1361, 0.4609, 0.216], ["C", "2i", 0.3117, 0.3739, 0.3271], ["O", "2i", 0.0144, 0.4202, 0.7158], ["Br", "2i", 0.1282, 0.9114, 0.8604], ["Br", "2i", 0.2789, 0.874, 0.3949], ["Br", "2i", 0.4185, 0.2493, 0.9419]], "relaxed_in": "r²SCAN+rVV10", "starting_structure": "a calculated one from the Materials Project"}, "values": {"filled_shells": {"N 2p": {"electrons_per_atom": 3.9, "centre_eV": -8.11, "lower_mark_eV": -9.8, "upper_mark_eV": -4.8}, "H 1s": {"electrons_per_atom": 0.6, "centre_eV": -6.47, "lower_mark_eV": -10.1, "upper_mark_eV": -2.7}, "Cu 3d": {"electrons_per_atom": 9.5, "centre_eV": -2.06, "lower_mark_eV": -3.6, "upper_mark_eV": -0.6}, "C 2p": {"electrons_per_atom": 2.8, "centre_eV": -5.71, "lower_mark_eV": -9.0, "upper_mark_eV": -3.1}, "O 2p": {"electrons_per_atom": 4.8, "centre_eV": -4.33, "lower_mark_eV": -8.6, "upper_mark_eV": -1.4}, "Br 4p": {"electrons_per_atom": 5.5, "centre_eV": -1.89, "lower_mark_eV": -3.9, "upper_mark_eV": -0.5}}, "shares_within_0.3_eV_of_the_valence_band_top_percent": {"Br 4p": 69, "Cu 3d": 28, "O 2p": 1, "the rest": 2}, "shares_within_0.3_eV_of_the_conduction_band_bottom_percent": {"Br 4p": 52, "Cu 3d": 45, "the rest": 2}, "shares_of_the_highest_filled_state_percent": {"Br 4p": 77, "Cu 3d": 20, "O 2p": 1, "the rest": 1}, "shares_of_the_lowest_empty_state_percent": {"Br 4p": 50, "Cu 3d": 46, "the rest": 2}}, "ground_state": {"method": "r²SCAN+rVV10", "program": "our DFT code", "energy_above_hull_meV_per_atom": 91, "magnetic_order": "antiferromagnetic"}, "notes_on_the_results": {"notes": ["What a shell has below the lowest energy that is counted, as in the 2s bands of N, O and F, is left out, so its count can be short. That limit may run through a band here, so the marks and centres of H 1s may depend on it."]}, "run_times": {"this_property": ["Our DFT code, r²SCAN+rVV10 single point with density of states (64 atoms, 48 k-points, 294-point k-mesh for the density of states, spin-polarised): 5.1 min on 16 vCPUs (AMD EPYC)."]}}